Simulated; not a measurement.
{"formula": "BaSr3O4", "space_group": "Cmmm", "property": "lattice thermal conductivity", "of": {"temperature_K": 600}, "method": {"name": "the phonons' Boltzmann equation with three-phonon, four-phonon and isotope scattering, and wave-like tunnelling between branches, on forces from r²SCAN", "program": "The DFT code, phono3py 4.13 and FourPhonon 1.3, with our own scripts for the force constants", "known_error": "In our tests near 300 K, some in PBEsol, crystals that were too anharmonic for this method or had imaginary modes came out at 0.3 to 4 times the measured value."}, "notes": ["Ba and Sr are ordered here on sites with like surroundings, over which a real sample may mix them at random. The conductivity is the ordered model's. Scattering by disorder is left out, so the disordered alloy's may be several times lower, above all where it mixes unlike masses.", "An element's sites are numbered in the order in which the structure lists them.", "Wavevectors q are in the reciprocal axes of the conventional cell.", "The remaining notes are on the crystal's structure and ground state.", "The gap in r²SCAN is typically 20 to 30% too narrow, by our tests."], "caution": "Some of these results are doubtful; see the notes after them.", "values": {"conductivity_W_per_m_K": null}, "structure": {"cell": {"a": 7.45, "b": 10.521, "c": 3.715}, "sites": [["Ba", "2a", 0, 0, 0], ["Sr", "2b", 0.5, 0, 0], ["Sr", "4f", 0.25, 0.25, 0.5], ["O", "4h", 0.261, 0, 0.5], ["O", "4i", 0, 0.255, 0]], "relaxed_in": "r²SCAN", "starting_structure": "a calculated one from the Alexandria database"}, "ground_state": {"method": "r²SCAN", "program": "dft", "energy_above_hull_meV_per_atom": 26, "magnetic_order": "none"}, "notes_on_the_results": {"notes": ["The conductivity isn't settled, since at 600 K the calculated widths of its phonons are on average 10.6% of their frequencies, and we trust this perturbation theory only up to 8%. Without four-phonon scattering, whose calculated rates are unsure once they are so high, the mean width would be 7.1%. The fitted force constants give no imaginary phonon.", "The solution itself came to 2.13 W/(m K), as a mean over directions. That and the figures below may be far off, and count as no values. In our tests, crystals that were too anharmonic mostly came out at 0.4 to 0.9 times their measured conductivities, but CuI at 4 times. The force constants were fitted to the forces in 140 randomly displaced supercells, with Born charges found by perturbation theory with r²SCAN.", "By direction, the solution came to 2.07 W/(m K) along a, 2.00 along b and 2.33 along c.", "The heat capacity is 2.22 MJ/(m³ K). In displacements as large as classical thermal motion's, the cubic forces are 23% of the harmonic ones. The strongest bonds set that figure, which says little of a loosely held atom. Over all the modes, most of which carry little heat, the phonons' widths are on average 10.6% of their frequencies, and would be 7.1% without four-phonon scattering. Four-phonon collisions make 20% of the scattering of those that carry the heat.", "Half of the heat is carried by phonons below 51 cm⁻¹, and nine tenths below 193, in a spectrum that reaches 455. Half is carried by free paths of over 14 nm, in modes that hold 0.59% of the heat capacity. Half is carried by phonons that are faster than 2.9 km/s, and half by those that live longer than 5.2 ps. These medians follow whichever modes still carry the heat, so more scattering can raise them.", "By frequency, in steps of 50 cm⁻¹ from zero, the shares of the heat are 48, 28, 10, 4, 2, 2 and 2%, with 4% above 350. By branch, counted from the lowest at each wavevector, the first 6 carry 32, 24, 17, 2, 2 and 2%, and the other 18 together 21%.", "These are the 8 modes with the largest shares of the heat on this mesh of 1,530 wavevectors, each with its number of equivalent wavevectors, its frequency, speed and lifetime, and their joint share: branch 1 at q = (0, 0, 1/17), ×2, 16 cm⁻¹, 3.0 km/s, 130 ps, 4.2%; branch 1 at q = (0, 1/5, 0), ×2, 19 cm⁻¹, 2.9 km/s, 89 ps, 3.5%; branch 2 at q = (0, 1/5, 0), ×2, 19 cm⁻¹, 2.9 km/s, 80 ps, 3.2%; branch 1 at q = (1/9, 0, 1/17), ×4, 22 cm⁻¹, 2.9 km/s, 60 ps, 3.2%; branch 2 at q = (1/9, 0, 1/17), ×4, 22 cm⁻¹, 2.9 km/s, 56 ps, 3.1%; branch 1 at q = (1/9, 1/5, 1/17), ×8, 29 cm⁻¹, 2.9 km/s, 30 ps, 3.1%; branch 1 at q = (1/9, 0, 0), ×2, 15 cm⁻¹, 3.0 km/s, 99 ps, 3.0%; branch 3 at q = (1/9, 1/5, 0), ×4, 43 cm⁻¹, 5.2 km/s, 8.6 ps, 1.7%. The modes nearest Γ also stand for the longer waves that the mesh misses, so their shares, and those of the lowest frequencies, depend on the mesh. The four-phonon rates are sampled at random, so the lifetime and share of a mode that is scattered mostly that way can be far off.", "It would be 22% higher without four-phonon scattering, the same with one isotope of each element, and the same by relaxation times, which treat every collision as resisting the flow. Tunnelling between modes gives 18% of it, or 0.39 W/(m K), which is left out of the shares of the heat above. Our own correction for the longest sound waves, which phono3py's mesh samples poorly, gives 11% of the conductivity. In grains of 100 nm, whose walls scatter every phonon, it is 1.65 W/(m K), or 77% as much. Of the heat in those grains, tunnelling aside, half is carried below 68 cm⁻¹ and nine tenths below 272, and the lowest three branches carry 63%. With the bulk crystal's tunnelling, the conductivity within such a grain is 1.63 W/(m K) along a, 1.53 along b and 1.80 along c. Tunnelling isn't calculated again for the mean values without four-phonon scattering, with one isotope of each element and in grains, but is held at 0.39 W/(m K).", "By the fitted force constants, the lowest optical mode at Γ is 84 cm⁻¹, moving the atoms mostly along c, with 66% of its kinetic energy on Ba and 29% on Sr (21% on Sr1); and the lowest mode of the waves that double the cell, at q = (1/2, 1/2, 0), is 63 cm⁻¹, moving the atoms mostly along c, with 75% of its kinetic energy on Ba and 23% on Sr (23% on Sr2).", "At 600 K its phonons are strongly damped. Heat then also shifts their frequencies, which is left out, and can change the value by a third or more.", "A separate calculation of its harmonic spectrum, by frozen waves, found no imaginary mode at its own wavevectors.", "The remaining notes are on the crystal's structure and ground state.", "Learned potentials relaxed some other structures of this formula and put them higher, and DFT didn't calculate them, so one may still be lower."]}, "run_times": {"this_property": ["Drawing of randomly displaced supercells: 1 s on 4 vCPUs (AMD EPYC).", "r²SCAN single point, 144 runs: from 9 s (32 atoms, 4 k-points) to 32 s (40 atoms, 8 k-points) on 4 vCPUs (AMD EPYC), summing to 43 min.", "r²SCAN DFPT permittivity and Born charges with their ground state (8 atoms, 54 k-points, further k-points of its own for the field's response): 22 s on 4 vCPUs (AMD EPYC).", "phono3py and FourPhonon, phonon Boltzmann transport with three-phonon scattering and randomly sampled four-phonon processes, after a fit of force constants to given forces (8 atoms, 1,530 three-phonon q-points): 4.8 min on 16 vCPUs (AMD EPYC).", "Together these used 4.1 vCPU-hours."]}}